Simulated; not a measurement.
{"formula": "RbBaMoF6", "space_group": "P-31c", "property": "magnetocrystalline anisotropy and orbital moments", "method": {"name": "r²SCAN with spin–orbit coupling, in the projected form, by second variation", "program": "dft", "known_error": "On insulators with first-row d³ or high-spin d⁵ ions in our tests, it missed the measured anisotropy by up to 0.35 meV per magnetic atom. On eight of those in the DFT code, second variation missed by up to 0.13 meV, which was half of that crystal's measured value, and gave the wrong sign for one with a tiny anisotropy. r²SCAN has no unique form for spins that can tilt. On 60 random magnets with small cells, in the DFT code but with older PAW data and coarser k-meshes, the spin–orbit part in its multicollinear form, which we trust less, differed from the projected form's by a median of 21%, and had the other sign for 6. In the projected form, second variation came within 10% of self-consistent runs for 56 of the 58 of those that had both."}, "notes": ["These values belong to the calculated collinear order, which may well not be the real one, and another order would have others.", "The anisotropy field is 2K/M, the magnetic hardness is √(K/μ₀M²), and the bound on the energy product is for a coercivity as large as that field.", "With 4d and 5d ions we have set three insulators against measurements, whose sizes are uncertain by a factor of two or three. For SrRu₂O₆ and NaOsO₃ r²SCAN gave the measured easy axis, but a smaller size, by up to about five times, or fifteen with canting left out. For (NH₄)₂ReF₆, with rubidium standing in for its ammonium, it gave about twice the size that a powder's susceptibility suggests, and the other sign.", "The anisotropy is for 0 K, and includes the dipolar energy. We haven't tested the orbital moments against measurements.", "The remaining notes are on the crystal's structure and ground state.", "The gap in r²SCAN+U may be too narrow, but a U on Mo or W can also open a gap in a crystal that is really a metal.", "r²SCAN+U can choose the wrong magnetic order, or give one to a crystal that really has none."], "caution": "The crystal's structure or ground state is in some doubt; see the notes after the results.", "values": {"anisotropy_constant_MJ_per_m3": 0.91, "anisotropy_energy_meV_per_magnetic_atom": 0.98, "easy_axis": "c", "direction_is_clear_of_the_known_error": true, "anisotropy_field_T": 11, "magnetic_hardness_parameter": 5.25, "bound_on_the_energy_product_kJ_per_m3": 8, "spin_magnetisation_T": 0.2, "orbital_moments_μB": {"spins along c": {"Mo": -0.076}, "spins along [1 −1 0]": {"Mo": -0.064}}}, "structure": {"cell": {"a": 6.604, "c": 9.067}, "sites": [["Rb", "2b", 0, 0, 0], ["Ba", "2c", "1/3", "2/3", 0.25], ["Mo", "2d", "2/3", "1/3", 0.25], ["F", "12i", 0.0608, 0.4011, 0.6328]], "relaxed_in": "r²SCAN+U (U = 2.7 eV on Mo)", "starting_structure": "a calculated one from the Alexandria database"}, "ground_state": {"method": "r²SCAN+U", "program": "dft", "energy_above_hull_meV_per_atom": 58, "magnetic_order": "ferromagnetic", "kind_of_order_is_decided_in_this_method": false}, "notes_on_the_results": {"notes": ["Spin–orbit coupling is added to the collinear state by second variation. In r²SCAN the spin moments within atomic spheres are Mo 1.73, F 0.04 μB. This calculation leaves out the U, so its moments and gap differ from the ground state's. Without spin–orbit coupling, and on a rough k-mesh, the gap is about 2.8 eV.", "The easy axis is c. Spins at right angles to it, along [1 −1 0], cost 0.98 meV per magnetic atom more, so K = 0.91 MJ/m³.", "In meV per magnetic atom, the energy along [1 −1 0] less that along c is made of +0.98 from spin–orbit coupling in second variation and +0.00 from the dipolar fields between the atoms (without a sample's shape). Half the change in each element's spin–orbit energy is Rb +0.00, Ba +0.01, Mo +0.97, F +0.01. That splits what two elements cause together equally between them, and would add up to the first part if second order were exact.", "Orbital moments are means over a site's atoms, projected on orthogonalised (Löwdin) atomic orbitals, in second variation, and positive where parallel to the atom's spin.", "The dipolar part is summed over the spin density of the run without spin–orbit coupling. It leaves out each atom's field on itself, taking an atom to be all the points that lie nearest to it. With touching spheres as the atoms, it would be +0.01 meV per magnetic atom, in place of +0.00.", "In its projected form, r²SCAN sees the spin density only along the direction that is being tested, so a tilt of the spins away from that direction has no exchange field.", "The finest k-mesh has 192 points, with a smearing of 0.05 eV. The directions are compared by their free energies at that smearing. The PAW data and the cutoff, of 627 eV, are the defaults of the DFT code.", "The remaining notes are on the crystal's structure and ground state.", "The magnetic order is undecided, since the lowest states are too close to rank with confidence.", "The gap depends on the order: in r²SCAN+U and on the same k-points, another state, with opposed spins and no net moment, has a gap that is 0.08 eV wider."]}, "run_times": {"this_property": ["r²SCAN single point (18 atoms, 24 k-points, spin-polarised): 45 s on 4 vCPUs (Intel Xeon).", "NumPy and SciPy, dipolar sum over the spin density: 48 s on 4 vCPUs (Intel Xeon).", "r²SCAN single point with force-theorem magnetic anisotropy, continued from the converged state, 2 runs (18 atoms, 24 k-points, spin-polarised): 1.9 min and 4.6 min (192-point k-mesh for the non-self-consistent bands) on 4 vCPUs (Intel Xeon).", "Together these used 32 vCPU-minutes."]}}